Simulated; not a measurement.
{"formula": "TiPdPtCu", "space_group": "I-4m2", "property": "relaxed structure and formation energy", "method": {"name": "r²SCAN", "program": "dft", "known_error": "On alloys and other crystals with few anions or none in our tests, it missed measured formation enthalpies by 0.05 eV per atom and volumes by 1.5% on average. Its competing phases and elements may have used one too. Put on one zero, their energies agreed within 0.13 meV per atom in nine of ten, but about one magnetic run in fifty ended in another state."}, "notes": ["A learned potential took the relaxation's first steps, and DFT finished it. No distortion of lower symmetry was looked for, except any that an order of spins or orbitals brings, so the crystal may be unstable against one.", "The values with spin–orbit coupling rest on a further run, with no atom moved. All the others leave it out.", "The hull is built from a list of measured and predicted phases of these elements, in the same method. Most of those were relaxed by a learned potential and then loosely by DFT, which in a few left the potential's cell as it was.", "In our tests the cohesive energies of 22 transition metals missed by 0.4 eV per atom on average, and a compound carries its elements' errors in proportion.", "The states at the Fermi level are averaged over about 0.1 eV.", "Our list of phases has no other structure of this formula, so none was compared."], "structure": {"cell": {"a": 3.92, "c": 7.366}, "sites": [["Ti", "2a", 0, 0, 0], ["Pd", "2c", 0, 0.5, 0.25], ["Pt", "2d", 0, 0.5, 0.75], ["Cu", "2b", 0, 0, 0.5]], "relaxed_in": "r²SCAN", "before_relaxation": {"source": "a calculated one from the Alexandria database", "space_group": "I-4m2", "cell": {"a": 3.948, "c": 7.463}, "sites": [["Ti", "2a", 0, 0, 0], ["Pd", "2c", 0, 0.5, 0.25], ["Pt", "2d", 0, 0.5, 0.75], ["Cu", "2b", 0, 0, 0.5]]}}, "values": {"formation_energy_eV_per_atom": -0.689, "energy_above_hull_meV_per_atom": 0, "cohesive_energy_eV_per_atom": 5.28, "band_gap_eV": 0.0, "states_at_fermi_level_per_eV_per_atom": 0.43, "unenhanced_sommerfeld_coefficient_mJ_per_K2_per_mol_of_atoms": 1.02, "density_g_per_cm3": 12.12, "volume_Å3_per_atom": 14.15, "magnetic_order": "none", "formation_energy_with_spin_orbit_eV_per_atom": -0.681, "band_gap_with_spin_orbit_eV": 0.0, "states_at_fermi_level_with_spin_orbit_per_eV_per_atom": 0.44, "dimensions_of_bonding": 3, "is_polar": false, "nearest_neighbours_Å": {"Pd–Cu": 2.69, "Ti–Pd": 2.69, "Ti–Pt": 2.69}, "neighbours": {"Ti": "4 Pd at 2.69 Å, 4 Pt at 2.69 Å and 4 Cu at 2.77 Å [cuboctahedron]", "Pd": "4 Ti at 2.69 Å, 4 Cu at 2.69 Å and 4 Pt at 2.77 Å [cuboctahedron]", "Pt": "4 Ti at 2.69 Å, 4 Cu at 2.69 Å and 4 Pd at 2.77 Å [cuboctahedron]", "Cu": "4 Pd at 2.69 Å, 4 Pt at 2.69 Å and 4 Ti at 2.77 Å [cuboctahedron]"}, "shortest_distances_of_other_pairs_Å": {"Ti–Ti": 3.92, "Pd–Pd": 3.92, "Pt–Pt": 3.92, "Cu–Cu": 3.92}, "lowest_mixture_of_other_formulas": [{"formula": "TiPd2Cu", "space_group": "I4/mmm", "share_of_atoms": 0.5, "formation_energy_eV_per_atom": -0.532, "structure_is_from": "Alexandria"}, {"formula": "TiPt2Cu", "space_group": "I4/mmm", "share_of_atoms": 0.5, "formation_energy_eV_per_atom": -0.822, "structure_is_from": "Alexandria"}], "energy_above_that_mixture_meV_per_atom": -12}, "notes_on_the_results": {"notes": ["The formation energy is relative to ω-Ti (lower in r²SCAN than its usual form), fcc Pd (ferromagnetic in r²SCAN, unlike the real metal; the moments lower it by about 10 meV per atom), fcc Pt and fcc Cu.", "The relaxed crystal is itself among the listed phases, one from OQMD.", "No lower state came from starting with parallel or opposed spins."]}, "run_times": {"relaxation_and_ground_state": ["The learned potential PET-MAD, first guess at the structure, which DFT may not use (4 atoms): 15 s on 4 vCPUs (AMD EPYC).", "r²SCAN single point, 8 runs: from 6 s (4 atoms, 600 k-points, light settings) to 40 s (8 atoms, 300 k-points, spin-polarised, light settings) on 4 vCPUs (AMD EPYC), summing to 2.0 min.", "r²SCAN relaxation (4 atoms, 800 k-points, 5 steps): 13 s on 4 vCPUs (AMD EPYC).", "r²SCAN relaxation (4 atoms, 3,888 k-points, 4 steps): 13 s on 16 vCPUs (AMD EPYC).", "r²SCAN single point with band energies (4 atoms, 800 k-points, bands at 301 k-points): 15 s on 4 vCPUs (AMD EPYC).", "r²SCAN single point with density of states (4 atoms, 15×15×15 k-mesh): 25 s on 4 vCPUs (AMD EPYC).", "r²SCAN+SOC single point with density of states (4 atoms, 15×15×15 k-mesh): 29 s on 16 vCPUs (AMD EPYC).", "Together these used 24 vCPU-minutes."]}}